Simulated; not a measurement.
{"formula": "Mg6Ir2Zn", "space_group": "P4_2/mnm", "property": "Mössbauer parameters", "of": {"nucleus": "193Ir"}, "method": {"name": "r²SCAN", "program": "dft", "known_error": "These runs use's own PAW data, which differ from the ground state's."}, "notes": ["Spin–orbit coupling is left out, which can move the gradients at and beside Ir. In our tests it moved some heavy elements' by next to nothing, and Bi's in Bi₂Se₃ by over half."], "structure": {"cell": {"a": 8.445, "c": 4.245}, "sites": [["Mg", "4f", 0.3529, 0.3529, 0], ["Mg", "8i", 0.016, 0.3155, 0], ["Ir", "4g", 0.3189, 0.6811, 0], ["Zn", "2a", 0, 0, 0]], "relaxed_in": "r²SCAN", "starting_structure": "a calculated one from the Alexandria database"}, "values": {"sites": {"Ir": {"isomer_shift_mm_per_s": 0.52, "quadrupole_splitting_mm_per_s": -0.89, "Vzz_1e21_V_per_m2": -5.39, "asymmetry": 0.66, "Vzz_axis": "at right angles to c"}}}, "ground_state": {"method": "r²SCAN", "program": "dft", "energy_above_hull_meV_per_atom": 80, "magnetic_order": "none"}, "notes_on_the_results": {"notes": ["The parameters are for atoms at rest. Velocities are for the γ ray of 73 keV. The splitting has the sign of eQVzz, for the ground level's tabulated quadrupole moment Q of +751 mb (Stone, IAEA, INDC(NDS)-0833, 2021).", "At Ir, a coarser mesh of k-points changes the quadrupole splitting by 0.08 mm/s.", "By Löwdin's projections in the DFT code, Ir's d orbitals hold 8.77 electrons, and dxy + dx²−y² − (dxz + dyz)/2 − dz² is 0.00, with z along the axis of Vzz. These counts move charge from anions to cations, so they compare only between sites with like neighbours, and to about 0.03 electron. A positive imbalance makes Vzz more positive, but uneven p orbitals, which aren't counted, often outweigh it.", "The isomer shift is against Ir metal, from the density at the nucleus by a straight line that is fitted to the measured shifts of 7 sites. So few sites make the known error itself unsure, and five of them are complex ions, which we calculated in salts of our own choice."]}, "run_times": {"this_property": ["r²SCAN single point with electric field gradients (18 atoms, 648 k-points): 1.8 min on 4 vCPUs (Intel Xeon).", "r²SCAN single point with electric field gradients on a coarser k-mesh as a check (18 atoms, 300 k-points): 72 s on 4 vCPUs (Intel Xeon).", "r²SCAN single point (18 atoms, 300 k-points): 61 s on 4 vCPUs (Intel Xeon).", "Together these used 16 vCPU-minutes."]}}